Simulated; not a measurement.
{"formula": "La3AgGeS7", "space_group": "P6_3", "property": "lattice thermal conductivity", "of": {"temperature_K": 300}, "method": {"name": "the phonons' Boltzmann equation with three-phonon, four-phonon and isotope scattering, and wave-like tunnelling between branches, on forces from r²SCAN", "program": "The DFT code, phono3py 4.13 and FourPhonon 1.3, with our own scripts for the force constants", "known_error": "In our test of r²SCAN near 300 K on 44 crystals that are bonded in three dimensions, it lay typically 13% above single crystals' measured values and 50% above polycrystals', and one in ten was off by a factor of 2."}, "notes": ["The crystal is taken as perfectly ordered, and any mixing of its elements on one kind of site, as in a solid solution, would usually lower the conductivity, and greatly if their masses differ widely.", "The conductivity is a mean over directions, for the perfect lattice as it is at 0 K, whether or not that survives to this temperature.", "The force constants were fitted to the forces in 58 randomly displaced supercells, with Born charges found by perturbation theory with r²SCAN.", "The strongest bonds set the cubic forces' share, which says little of a loosely held atom.", "The carriers' medians are weighted by the heat that each mode carries, and that of the free path needn't be the product of the other two. These medians follow whichever modes still carry the heat, so more scattering can raise them.", "The carriers' speed along a direction is only its part that way, and the figures that name no direction are of the mean.", "Branches are counted from the lowest at each wavevector.", "The phonons' mesh has 275 wavevectors, and a listed mode's share of the heat is that of all its equivalent wavevectors together. The modes nearest Γ also stand for the longer waves that the mesh misses, so their shares, and those of the lowest frequencies, depend on the mesh.", "Tunnelling between branches is in the conductivity, and is left out of the shares of the heat and of the medians.", "The grains' walls are taken to scatter every phonon. The values by axis within one grain have the bulk crystal's tunnelling.", "Wavevectors q are in the reciprocal axes of the conventional cell.", "The remaining notes are on the crystal's structure and ground state.", "r²SCAN puts Cu's and Ag's filled d levels too high, so such a compound's gap is typically 0.6 to 1.1 eV too narrow, and can close."], "structure": {"cell": {"a": 10.502, "c": 5.877}, "sites": [["Ag", "2a", 0, 0, 0], ["La", "6c", 0.1238, 0.359, 0.0424], ["Ge", "2b", "1/3", "2/3", 0.6284], ["S", "2b", "1/3", "2/3", 0.2566], ["S", "6c", 0.0908, 0.2646, 0.5275], ["S", "6c", 0.1114, 0.5892, 0.7787]], "relaxed_in": "r²SCAN", "starting_structure": "a calculated one from the Materials Project"}, "values": {"conductivity_W_per_m_K": 2.2, "conductivity_by_axis_W_per_m_K": {"a": 1.6, "b": 1.6, "c": 3.3}, "isotopically_pure_conductivity_W_per_m_K": 2.2, "conductivity_in_100_nm_grains_W_per_m_K": 1.6, "conductivity_by_axis_within_one_100_nm_grain_W_per_m_K": {"a": 1.1, "b": 1.1, "c": 2.5}, "frequency_below_which_heat_is_carried_in_100_nm_grains_cm-1": {"50%": 49, "90%": 100}, "percent_of_heat_by_the_lowest_three_branches_in_100_nm_grains": 59, "lattice_thermal_diffusivity_mm2_per_s": 1.3, "isochoric_heat_capacity_MJ_per_m3_K": 1.63, "heat_carriers": {"median_free_path_nm": 27, "median_speed_km_per_s": 2.3, "median_lifetime_ps": 14, "percent_of_heat_capacity_that_carries_half_the_heat": 0.89}, "heat_carriers_along_the_best_direction": {"median_speed_km_per_s": 1.7, "median_lifetime_ps": 11, "percent_of_heat_capacity_that_carries_half_the_heat": 1.0}, "heat_carriers_along_the_worst_direction": {"median_speed_km_per_s": 1.7, "median_lifetime_ps": 16, "percent_of_heat_capacity_that_carries_half_the_heat": 0.23}, "frequency_below_which_heat_is_carried_cm-1": {"50%": 43, "90%": 87}, "percent_of_heat_by_frequency_cm-1": {"0 to 20": 15, "20 to 40": 31, "40 to 60": 28, "60 to 80": 15, "80 to 100": 5, "100 to 120": 3, "over 120": 4}, "percent_of_heat_by_branch": {"1": 23, "2": 28, "3": 15, "4": 10, "5": 5, "6": 4, "7 to 72": 16}, "modes_that_carry_the_most_heat": [{"branch": 4, "at": "q = (1/5, 0, 1/11)", "equivalent_wavevectors": 12, "frequency_cm-1": 44, "speed_km_per_s": 3.8, "lifetime_ps": 16, "percent_of_heat": 5.8}, {"branch": 2, "at": "q = (1/5, 0, 1/11)", "equivalent_wavevectors": 12, "frequency_cm-1": 24, "speed_km_per_s": 2.5, "lifetime_ps": 35, "percent_of_heat": 5.5}, {"branch": 1, "at": "q = (1/5, 0, 0)", "equivalent_wavevectors": 6, "frequency_cm-1": 19, "speed_km_per_s": 2.4, "lifetime_ps": 52, "percent_of_heat": 4.7}, {"branch": 2, "at": "q = (1/5, 0, 0)", "equivalent_wavevectors": 6, "frequency_cm-1": 20, "speed_km_per_s": 2.5, "lifetime_ps": 45, "percent_of_heat": 4.6}, {"branch": 1, "at": "q = (1/5, 0, 1/11)", "equivalent_wavevectors": 12, "frequency_cm-1": 22, "speed_km_per_s": 2.4, "lifetime_ps": 29, "percent_of_heat": 4.3}, {"branch": 3, "at": "q = (1/5, 0, 0)", "equivalent_wavevectors": 6, "frequency_cm-1": 32, "speed_km_per_s": 2.8, "lifetime_ps": 26, "percent_of_heat": 3.3}, {"branch": 1, "at": "q = (0, 0, 1/11)", "equivalent_wavevectors": 2, "frequency_cm-1": 13, "speed_km_per_s": 2.7, "lifetime_ps": 100, "percent_of_heat": 2.7}, {"branch": 2, "at": "q = (0, 0, 1/11)", "equivalent_wavevectors": 2, "frequency_cm-1": 14, "speed_km_per_s": 2.5, "lifetime_ps": 110, "percent_of_heat": 2.7}], "heat_capacity_weighted_anharmonic_linewidth_percent_of_frequency": 1.9, "cubic_forces_at_classical_thermal_displacements_percent_of_harmonic": 18, "four_phonon_percent_of_heat_carrying_phonons_scattering": 8, "tunnelling_percent_of_conductivity": 9}, "ground_state": {"method": "r²SCAN", "program": "dft", "energy_above_hull_meV_per_atom": 0, "magnetic_order": "none"}, "notes_on_the_results": {"notes": ["The conductivity would be 10% higher without four-phonon scattering, and unchanged in the relaxation-time approximation.", "Our own correction for the longest sound waves, which phono3py's mesh samples poorly, gives 13% of the conductivity.", "Tunnelling isn't calculated again for the mean values without four-phonon scattering, with one isotope of each element and in grains, but is held at 0.20 W/(m K).", "By the fitted force constants, the lowest optical mode at Γ is 34 cm⁻¹, moving the atoms mostly along c, with 84% of its kinetic energy on Ag and 11% on La; and the lowest mode of the waves that double the cell, at M, is 30 cm⁻¹, moving the atoms mostly along c, with 92% of its kinetic energy on Ag. Under 40 cm⁻¹ the fit can be off by tens of cm⁻¹, and can hide a weak instability.", "A separate calculation of its harmonic spectrum, by frozen waves, found no imaginary mode at its own wavevectors."]}, "run_times": {"this_property": ["Drawing of randomly displaced supercells: 2 s on 4 vCPUs (Intel Xeon).", "r²SCAN single point, 62 runs: from 13 s (72 atoms, 4 k-points) to 88 s (120 atoms, 9 k-points) on 16 vCPUs, summing to 35 min.", "r²SCAN DFPT permittivity and Born charges with their ground state (24 atoms, 45 k-points, further k-points of its own for the field's response): 66 s on 16 vCPUs (AMD EPYC).", "phono3py and FourPhonon, phonon Boltzmann transport with three-phonon scattering and randomly sampled four-phonon processes, after a fit of force constants to given forces (24 atoms, 275 three-phonon q-points): 4.4 min on 16 vCPUs (AMD EPYC).", "Together these used 11 vCPU-hours."]}}